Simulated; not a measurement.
{"formula": "MnCu3Zn4", "space_group": "Pmma", "property": "electric field gradients and quadrupole couplings", "method": {"name": "r²SCAN", "program": "dft", "known_error": "In our tests on 74 crystals, none a known magnet or with a U, 83 quadrupole couplings lay typically 10% from the measured ones, but small ones can be far off, and in four salts with nearly degenerate d orbitals Fe's Mössbauer splittings were mostly 1.6 to 3 times too large."}, "notes": ["The gradients are for atoms at rest. Vzz is the tensor's principal value of largest size. A coupling is the size of eQVzz/h, for the isotope's tabulated quadrupole moment Q (Stone, IAEA, INDC(NDS)-0833, 2021). A site's number counts its element's sites in the structure's order.", "The gradients are those of the magnetic state, whose order, uneven filling of the orbitals or slight distortion can give a site a gradient or an asymmetry that the structure's symmetry forbids. Where it makes a site's atoms differ, the largest is given. An NQR line leaves out the hyperfine field of that order, which would split it.", "The remaining notes are on the crystal's structure and ground state.", "r²SCAN can give a metal moments that are too large, or that the real one lacks, and can choose the wrong order."], "caution": "Some of these results are doubtful; see the notes after them.", "values": {"sites": {"Mn": {"Vzz_1e21_V_per_m2": -1.97, "asymmetry": 0.75, "isotope": "55Mn", "quadrupole_coupling_size_MHz": 15.7, "highest_NQR_line_MHz": 4.34}, "Cu1": {"Vzz_1e21_V_per_m2": 2.01, "asymmetry": 0.2, "Vzz_axis": "at 51° to its shortest bond (to Zn)", "isotope": "63Cu", "quadrupole_coupling_size_MHz": 10.7, "highest_NQR_line_MHz": 5.39}, "Cu2": {"Vzz_1e21_V_per_m2": 0.44, "asymmetry": 0.42, "Vzz_axis": "along c", "isotope": "63Cu", "quadrupole_coupling_size_MHz": 2.35, "highest_NQR_line_MHz": 1.21}, "Cu3": {"Vzz_1e21_V_per_m2": 1.13, "asymmetry": 0.51, "Vzz_axis": "along c", "isotope": "63Cu", "quadrupole_coupling_size_MHz": 6.02, "highest_NQR_line_MHz": 3.14}, "Zn1": {"Vzz_1e21_V_per_m2": -1.02, "asymmetry": 0.04, "isotope": "67Zn", "quadrupole_coupling_size_MHz": 3.02, "highest_NQR_line_MHz": 0.906}, "Zn2": {"Vzz_1e21_V_per_m2": -1.09, "asymmetry": 0.74, "isotope": "67Zn", "quadrupole_coupling_size_MHz": 3.2, "highest_NQR_line_MHz": 0.884}}}, "structure": {"cell": {"a": 8.555, "b": 5.489, "c": 4.386}, "sites": [["Mn", "2a", 0, 0, 0], ["Cu", "2b", 0, 0.5, 0], ["Cu", "2e", 0.25, 0, 0.3914], ["Cu", "2f", 0.25, 0.5, 0.3765], ["Zn", "4h", 0, 0.2579, 0.5], ["Zn", "4k", 0.25, 0.2563, 0.8883]], "relaxed_in": "r²SCAN", "starting_structure": "a calculated one from the Alexandria database"}, "ground_state": {"method": "r²SCAN", "program": "dft", "energy_above_hull_meV_per_atom": 34, "magnetic_order": "antiferromagnetic"}, "notes_on_the_results": {"notes": ["At Cu1, a coarser mesh of k-points changes the gradient by 6%.", "At Cu2, a coarser mesh of k-points changes the gradient by 10%.", "By Löwdin's projections, Cu1's d orbitals hold 9.79 electrons, and dxy + dx²−y² − (dxz + dyz)/2 − dz² is −0.01, with z along the axis of Vzz; Cu2's d orbitals hold 9.81 electrons, and dxy + dx²−y² − (dxz + dyz)/2 − dz² is 0.00, with z along the axis of Vzz; Cu3's d orbitals hold 9.83 electrons, and dxy + dx²−y² − (dxz + dyz)/2 − dz² is 0.00, with z along the axis of Vzz. These counts move charge from anions to cations, so they compare only between sites with like neighbours, and to about 0.03 electron. A positive imbalance makes Vzz more positive, but uneven p orbitals, which aren't counted, often outweigh it.", "At Mn, Zn1 and Zn2, a coarser mesh of k-points may change the gradient by up to a quarter, or by 0.04 × 10²¹ V/m² where it is small."]}, "run_times": {"this_property": ["r²SCAN single point with electric field gradients, 2 runs (32 atoms, spin-polarised): 57 s (126 k-points) and 3.3 min (240 k-points) on 16 vCPUs.", "r²SCAN single point (32 atoms, 240 k-points, spin-polarised): 2.3 min on 16 vCPUs (AMD EPYC).", "Together these used 1.7 vCPU-hours."]}}